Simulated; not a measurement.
{"material": "amorphous Hf₀.₉Zr₀.₁O₂ on GaN", "family": "amorphous insulators on GaN and silicon carbide", "design": {"channel": "GaN", "host": "Hf", "guest": "Zr", "share": 0.1, "nitrogen": 0}, "what": "one periodic stack of partly crystallised Hf₀.₉Zr₀.₁O₂ and GaN(0001), with two interfaces", "formula": "Ga120Hf32Zr3H18N120O79", "method": "Quenched from the melt with the learned potential PET-MAD, and partly relaxed in r²SCAN with the channel's inner planes held. The barriers use this stack's line-up, HSE06 edges for the channel, and dielectric-dependent PBE0 edges for the vibrating glass. The channel is two mirrored halves, whose backs are capped with hydrogen and face each other across a gap.", "check_against_measurements": {"summary": "Barriers for holes were compared with 18 photoemission values from three groups, mostly of simple oxides on GaN. A change of insulator within one group's values was 0.63 eV off, against 1.03 eV for predicting no change, but among the metal oxides alone it was hardly better than predicting no change. Barriers for electrons failed the same check (1.6 eV off, no better than no change), and oxynitrides, the interface's own dipole and the other properties are unchecked.", "properties": {"barrier for holes": {"bar": "missed, with an error in a change of 0.63 eV, where 0.5 was allowed and predicting no change gives 1.03", "least_change_taken_as_resolved": "0.65 eV"}}, "failed": {"barrier for electrons": "an error in a change of 1.63 eV, against a bar of 0.50 and 1.60 for predicting no change"}}, "known_limit": "Against 12 measured cases on GaN and SiC, ten of this method's conduction edges were within about 0.8 eV, as often high as low. MgO's was about 3 eV too low, and that of an oxide of Al and Ti 1.5 eV too high. So a change in the barrier for electrons between insulators was no better than predicting none.", "caveats": ["By our own rule, a cell is partly crystallised if its cations' strongest Bragg peak is over half a perfect crystal's. Glassy ones have 0.15 to 0.4 of it, and some lie between.", "The hybrid's gaps of these glasses can miss those of real films by about 2 eV either way. Silica's is 9.9 eV against a measured 8.9 (Afanas'ev and Stesmans, 2000), and MgO's barriers on GaN are 2.3 eV for holes and 0.1 for electrons, against a measured 1.2 and 2.8 (Supardan and colleagues, 2019)."], "against_photoemission": "This very pair wasn't compared. In the check's HfO₂ on GaN, the barrier for holes is 0.31 eV above the median of 2 series of measurements (whose values span 1.3 eV). This design may miss by another amount.", "quench_ps": 13.8, "partly_crystallised": true, "strongest_bragg_peak_of_the_cations": 0.543, "barriers_ev": {"electrons": 1.865, "holes": 1.106}, "r2scan_gap_at_one_k_point_ev": 2.296, "largest_force_left_ev_angstrom": 0.049, "structure_from_learned_potential": {"lattice_angstrom": [[9.567, 5.524, 0.0], [-9.567, 5.524, 0.0], [0.0, 0.0, 44.546]], "sites_fractional": [["Ga", 0.0009, 0.4961, 0.6284], ["Ga", 0.1713, 0.8312, 0.6296], ["Ga", 0.0006, 0.9991, 0.6286], ["Ga", 0.1687, 0.3326, 0.6311], ["Ga", 0.3326, 0.6665, 0.6328], ["Ga", 0.3305, 0.1651, 0.6315], ["Ga", 0.5069, 0.5033, 0.6322], ["Ga", 0.6677, 0.8307, 0.6305], ["Ga", 0.5051, 0.0018, 0.6285], ["Ga", 0.6697, 0.3321, 0.6299], ["Ga", 0.8356, 0.667, 0.631], ["Ga", 0.8373, 0.1656, 0.6279], ["N", 0.1684, 0.6649, 0.6155], ["N", 0.3365, 0.0023, 0.6161], ["N", 0.1675, 0.1673, 0.6154], ["N", 0.3377, 0.5021, 0.6177], ["N", 0.4991, 0.8306, 0.6164], ["N", 0.5005, 0.3321, 0.6175], ["N", 0.6692, 0.6647, 0.6156], ["N", 0.833, 0.9963, 0.6149], ["N", 0.6705, 0.1674, 0.6148], ["N", 0.8345, 0.4995, 0.6154], ["N", 0.0037, 0.8323, 0.6161], ["N", 0.0043, 0.3313, 0.6148], ["Ga", 0.1676, 0.6666, 0.5717], ["Ga", 0.3336, 0.0009, 0.5718], ["Ga", 0.1671, 0.1672, 0.5717], ["Ga", 0.3342, 0.5008, 0.5728], ["Ga", 0.4995, 0.8322, 0.5721], ["Ga", 0.4999, 0.3333, 0.5725], ["Ga", 0.6668, 0.6659, 0.5719], ["Ga", 0.8329, 0.9989, 0.5713], ["Ga", 0.6672, 0.1671, 0.5711], ["Ga", 0.8334, 0.5002, 0.5717], ["Ga", 0.0002, 0.8326, 0.5718], ["Ga", 0.0011, 0.3331, 0.5712], ["N", 0.0, 0.5, 0.5572], ["N", 0.1667, 0.8333, 0.5572], ["N", 0.0, 0.0, 0.5572], ["N", 0.1667, 0.3333, 0.5572], ["N", 0.3333, 0.6667, 0.5572], ["N", 0.3333, 0.1667, 0.5572], ["N", 0.5, 0.5, 0.5572], ["N", 0.6667, 0.8333, 0.5572], ["N", 0.5, 0.0, 0.5572], ["N", 0.6667, 0.3333, 0.5572], ["N", 0.8333, 0.6667, 0.5572], ["N", 0.8333, 0.1667, 0.5572], ["Ga", 0.0, 0.5, 0.5132], ["Ga", 0.1667, 0.8333, 0.5132], ["Ga", 0.0, 0.0, 0.5132], ["Ga", 0.1667, 0.3333, 0.5132], ["Ga", 0.3333, 0.6667, 0.5132], ["Ga", 0.3333, 0.1667, 0.5132], ["Ga", 0.5, 0.5, 0.5132], ["Ga", 0.6667, 0.8333, 0.5132], ["Ga", 0.5, 0.0, 0.5132], ["Ga", 0.6667, 0.3333, 0.5132], ["Ga", 0.8333, 0.6667, 0.5132], ["Ga", 0.8333, 0.1667, 0.5132], ["N", 0.1667, 0.6667, 0.4989], ["N", 0.3333, 1.0, 0.4989], ["N", 0.1667, 0.1667, 0.4989], ["N", 0.3333, 0.5, 0.4989], ["N", 0.5, 0.8333, 0.4989], ["N", 0.5, 0.3333, 0.4989], ["N", 0.6667, 0.6667, 0.4989], ["N", 0.8333, 1.0, 0.4989], ["N", 0.6667, 0.1667, 0.4989], ["N", 0.8333, 0.5, 0.4989], ["N", 0.0, 0.8333, 0.4989], ["N", 1.0, 0.3333, 0.4989], ["Ga", 0.1667, 0.6667, 0.4549], ["Ga", 0.3333, 1.0, 0.4549], ["Ga", 0.1667, 0.1667, 0.4549], ["Ga", 0.3333, 0.5, 0.4549], ["Ga", 0.5, 0.8333, 0.4549], ["Ga", 0.5, 0.3333, 0.4549], ["Ga", 0.6667, 0.6667, 0.4549], ["Ga", 0.8333, 1.0, 0.4549], ["Ga", 0.6667, 0.1667, 0.4549], ["Ga", 0.8333, 0.5, 0.4549], ["Ga", 0.0, 0.8333, 0.4549], ["Ga", 1.0, 0.3333, 0.4549], ["N", 0.0, 0.5, 0.4406], ["N", 0.1667, 0.8333, 0.4406], ["N", 0.0, 0.0, 0.4406], ["N", 0.1667, 0.3333, 0.4406], ["N", 0.3333, 0.6667, 0.4406], ["N", 0.3333, 0.1667, 0.4406], ["N", 0.5, 0.5, 0.4406], ["N", 0.6667, 0.8333, 0.4406], ["N", 0.5, 0.0, 0.4406], ["N", 0.6667, 0.3333, 0.4406], ["N", 0.8333, 0.6667, 0.4406], ["N", 0.8333, 0.1667, 0.4406], ["Ga", 0.0, 0.5, 0.3966], ["Ga", 0.1667, 0.8333, 0.3966], ["Ga", 0.0, 0.0, 0.3966], ["Ga", 0.1667, 0.3333, 0.3966], ["Ga", 0.3333, 0.6667, 0.3966], ["Ga", 0.3333, 0.1667, 0.3966], ["Ga", 0.5, 0.5, 0.3966], ["Ga", 0.6667, 0.8333, 0.3966], ["Ga", 0.5, 0.0, 0.3966], ["Ga", 0.6667, 0.3333, 0.3966], ["Ga", 0.8333, 0.6667, 0.3966], ["Ga", 0.8333, 0.1667, 0.3966], ["N", 0.1667, 0.6667, 0.3823], ["N", 0.3333, 1.0, 0.3823], ["N", 0.1667, 0.1667, 0.3823], ["N", 0.3333, 0.5, 0.3823], ["N", 0.5, 0.8333, 0.3823], ["N", 0.5, 0.3333, 0.3823], ["N", 0.6667, 0.6667, 0.3823], ["N", 0.8333, 1.0, 0.3823], ["N", 0.6667, 0.1667, 0.3823], ["N", 0.8333, 0.5, 0.3823], ["N", 0.0, 0.8333, 0.3823], ["N", 1.0, 0.3333, 0.3823], ["H", 0.3333, 1.0, 0.3594], ["H", 0.1667, 0.1667, 0.3594], ["H", 0.3333, 0.5, 0.3594], ["H", 0.5, 0.8333, 0.3594], ["H", 0.6667, 0.6667, 0.3594], ["H", 0.6667, 0.1667, 0.3594], ["H", 0.8333, 0.5, 0.3594], ["H", 0.0, 0.8333, 0.3594], ["H", 1.0, 0.3333, 0.3594], ["Ga", 0.9952, 0.5, 0.9986], ["Ga", 0.1651, 0.832, 0.9992], ["Ga", 0.9995, 0.0001, 0.0022], ["Ga", 0.166, 0.3338, 0.0011], ["Ga", 0.3318, 0.6669, 0.9991], ["Ga", 0.3304, 0.1656, 0.0034], ["Ga", 0.4974, 0.5002, 0.9988], ["Ga", 0.664, 0.8324, 0.0007], ["Ga", 0.4964, 0.0016, 0.0004], ["Ga", 0.663, 0.3327, 0.9993], ["Ga", 0.826, 0.6626, 0.0002], ["Ga", 0.8327, 0.1686, 0.0003], ["N", 0.1627, 0.6642, 0.0136], ["N", 0.329, 0.9974, 0.0153], ["N", 0.1643, 0.1676, 0.0159], ["N", 0.3319, 0.5008, 0.014], ["N", 0.4987, 0.8354, 0.0142], ["N", 0.4991, 0.335, 0.0146], ["N", 0.6636, 0.6663, 0.0148], ["N", 0.8317, 0.0009, 0.0144], ["N", 0.6653, 0.1674, 0.0139], ["N", 0.8289, 0.4982, 0.0139], ["N", 0.9956, 0.8293, 0.0142], ["N", 0.9986, 0.3349, 0.0142], ["Ga", 0.1661, 0.6661, 0.0576], ["Ga", 0.3326, 0.9988, 0.0588], ["Ga", 0.1663, 0.1671, 0.0592], ["Ga", 0.3337, 0.5005, 0.0579], ["Ga", 0.4997, 0.8335, 0.0581], ["Ga", 0.5008, 0.3347, 0.0583], ["Ga", 0.6664, 0.6665, 0.0583], ["Ga", 0.833, 0.0002, 0.0584], ["Ga", 0.6665, 0.1669, 0.058], ["Ga", 0.8331, 0.4998, 0.0579], ["Ga", 0.9997, 0.8323, 0.0581], ["Ga", 0.9999, 0.3339, 0.0581], ["N", 0.0, 0.5, 0.0727], ["N", 0.1667, 0.8333, 0.0727], ["N", 0.0, 0.0, 0.0727], ["N", 0.1667, 0.3333, 0.0727], ["N", 0.3333, 0.6667, 0.0727], ["N", 0.3333, 0.1667, 0.0727], ["N", 0.5, 0.5, 0.0727], ["N", 0.6667, 0.8333, 0.0727], ["N", 0.5, 0.0, 0.0727], ["N", 0.6667, 0.3333, 0.0727], ["N", 0.8333, 0.6667, 0.0727], ["N", 0.8333, 0.1667, 0.0727], ["Ga", 0.0, 0.5, 0.1166], ["Ga", 0.1667, 0.8333, 0.1166], ["Ga", 0.0, 0.0, 0.1166], ["Ga", 0.1667, 0.3333, 0.1166], ["Ga", 0.3333, 0.6667, 0.1166], ["Ga", 0.3333, 0.1667, 0.1166], ["Ga", 0.5, 0.5, 0.1166], ["Ga", 0.6667, 0.8333, 0.1166], ["Ga", 0.5, 0.0, 0.1166], ["Ga", 0.6667, 0.3333, 0.1166], ["Ga", 0.8333, 0.6667, 0.1166], ["Ga", 0.8333, 0.1667, 0.1166], ["N", 0.1667, 0.6667, 0.131], ["N", 0.3333, 1.0, 0.131], ["N", 0.1667, 0.1667, 0.131], ["N", 0.3333, 0.5, 0.131], ["N", 0.5, 0.8333, 0.131], ["N", 0.5, 0.3333, 0.131], ["N", 0.6667, 0.6667, 0.131], ["N", 0.8333, 1.0, 0.131], ["N", 0.6667, 0.1667, 0.131], ["N", 0.8333, 0.5, 0.131], ["N", 0.0, 0.8333, 0.131], ["N", 1.0, 0.3333, 0.131], ["Ga", 0.1667, 0.6667, 0.1749], ["Ga", 0.3333, 1.0, 0.1749], ["Ga", 0.1667, 0.1667, 0.1749], ["Ga", 0.3333, 0.5, 0.1749], ["Ga", 0.5, 0.8333, 0.1749], ["Ga", 0.5, 0.3333, 0.1749], ["Ga", 0.6667, 0.6667, 0.1749], ["Ga", 0.8333, 1.0, 0.1749], ["Ga", 0.6667, 0.1667, 0.1749], ["Ga", 0.8333, 0.5, 0.1749], ["Ga", 0.0, 0.8333, 0.1749], ["Ga", 1.0, 0.3333, 0.1749], ["N", 0.0, 0.5, 0.1893], ["N", 0.1667, 0.8333, 0.1893], ["N", 0.0, 0.0, 0.1893], ["N", 0.1667, 0.3333, 0.1893], ["N", 0.3333, 0.6667, 0.1893], ["N", 0.3333, 0.1667, 0.1893], ["N", 0.5, 0.5, 0.1893], ["N", 0.6667, 0.8333, 0.1893], ["N", 0.5, 0.0, 0.1893], ["N", 0.6667, 0.3333, 0.1893], ["N", 0.8333, 0.6667, 0.1893], ["N", 0.8333, 0.1667, 0.1893], ["Ga", 0.0, 0.5, 0.2332], ["Ga", 0.1667, 0.8333, 0.2332], ["Ga", 0.0, 0.0, 0.2332], ["Ga", 0.1667, 0.3333, 0.2332], ["Ga", 0.3333, 0.6667, 0.2332], ["Ga", 0.3333, 0.1667, 0.2332], ["Ga", 0.5, 0.5, 0.2332], ["Ga", 0.6667, 0.8333, 0.2332], ["Ga", 0.5, 0.0, 0.2332], ["Ga", 0.6667, 0.3333, 0.2332], ["Ga", 0.8333, 0.6667, 0.2332], ["Ga", 0.8333, 0.1667, 0.2332], ["N", 0.1667, 0.6667, 0.2476], ["N", 0.3333, 1.0, 0.2476], ["N", 0.1667, 0.1667, 0.2476], ["N", 0.3333, 0.5, 0.2476], ["N", 0.5, 0.8333, 0.2476], ["N", 0.5, 0.3333, 0.2476], ["N", 0.6667, 0.6667, 0.2476], ["N", 0.8333, 1.0, 0.2476], ["N", 0.6667, 0.1667, 0.2476], ["N", 0.8333, 0.5, 0.2476], ["N", 0.0, 0.8333, 0.2476], ["N", 1.0, 0.3333, 0.2476], ["H", 0.3333, 1.0, 0.2705], ["H", 0.1667, 0.1667, 0.2705], ["H", 0.3333, 0.5, 0.2705], ["H", 0.5, 0.8333, 0.2705], ["H", 0.6667, 0.6667, 0.2705], ["H", 0.6667, 0.1667, 0.2705], ["H", 0.8333, 0.5, 0.2705], ["H", 0.0, 0.8333, 0.2705], ["H", 1.0, 0.3333, 0.2705], ["O", 0.964, 0.4723, 0.9573], ["O", 0.3394, 0.9899, 0.9084], ["Hf", 0.7712, 0.0051, 0.9303], ["Hf", 0.8426, 0.5009, 0.6951], ["O", 0.7811, 0.3236, 0.7261], ["O", 0.9372, 0.538, 0.8477], ["Hf", 0.8958, 0.6133, 0.8108], ["O", 0.842, 0.8721, 0.722], ["Hf", 0.4296, 0.117, 0.7527], ["Hf", 0.1474, 0.4906, 0.7008], ["Hf", 0.6143, 0.8927, 0.867], ["O", 0.6862, 0.5514, 0.9039], ["Hf", 0.3863, 0.8407, 0.814], ["O", 0.7871, 0.9253, 0.8428], ["O", 0.268, 0.7358, 0.8928], ["O", 0.0509, 0.0664, 0.7968], ["O", 0.0048, 0.7103, 0.9041], ["O", 0.0998, 0.9871, 0.9062], ["O", 0.3775, 0.4419, 0.8575], ["O", 0.6448, 0.3243, 0.9573], ["O", 0.5765, 0.2887, 0.8399], ["Hf", 0.3192, 0.5805, 0.8757], ["O", 0.8394, 0.1715, 0.958], ["O", 0.4974, 0.0138, 0.7858], ["Hf", 0.1396, 0.9614, 0.6968], ["Hf", 0.9493, 0.0123, 0.8756], ["Hf", 0.1736, 0.0002, 0.8174], ["O", 0.8221, 0.8585, 0.9122], ["O", 0.8025, 0.9442, 0.7764], ["O", 0.5423, 0.0405, 0.7289], ["O", 0.3156, 0.4825, 0.7185], ["O", 0.8394, 0.1539, 0.6696], ["O", 0.5657, 0.0057, 0.8405], ["Hf", 0.6178, 0.4638, 0.7595], ["Hf", 0.1699, 0.165, 0.9343], ["Hf", 0.3763, 0.863, 0.6982], ["O", 0.5444, 0.7946, 0.7245], ["O", 0.342, 0.4569, 0.7894], ["O", 0.1429, 0.4432, 0.8991], ["Hf", 0.6677, 0.7091, 0.7061], ["O", 0.0374, 0.9037, 0.8532], ["Hf", 0.6921, 0.1613, 0.6967], ["O", 0.999, 0.1567, 0.9144], ["O", 0.154, 0.3186, 0.959], ["O", 0.772, 0.1626, 0.7805], ["O", 0.261, 0.0257, 0.7773], ["O", 0.5253, 0.0109, 0.6705], ["O", 0.8335, 0.6543, 0.6723], ["Zr", 0.9707, 0.3872, 0.8603], ["O", 0.8233, 0.2382, 0.8347], ["O", 0.319, 0.0066, 0.7158], ["O", 0.169, 0.4771, 0.8413], ["Hf", 0.2148, 0.3395, 0.8207], ["O", 0.2001, 0.8469, 0.6716], ["O", 0.2963, 0.7567, 0.7363], ["O", 0.3243, 0.1728, 0.9621], ["O", 0.9964, 0.4788, 0.6694], ["O", 0.177, 0.3405, 0.6732], ["Zr", 0.7691, 0.4496, 0.9226], ["O", 0.7087, 0.5554, 0.7986], ["Hf", 0.1106, 0.6929, 0.7562], ["O", 0.4454, 0.2998, 0.7331], ["O", 0.5106, 0.5236, 0.9584], ["O", 0.5517, 0.5917, 0.7467], ["O", 0.0169, 0.5624, 0.7201], ["Hf", 0.1717, 0.8601, 0.8817], ["Hf", 0.636, 0.1849, 0.8139], ["O", 0.4764, 0.0175, 0.9592], ["O", 0.6926, 0.3246, 0.6717], ["O", 0.2748, 0.914, 0.841], ["O", 0.2862, 0.1935, 0.8366], ["Hf", 0.6295, 0.9475, 0.7571], ["Zr", 0.375, 0.6038, 0.7578], ["O", 0.4908, 0.7797, 0.7842], ["O", 0.5136, 0.4981, 0.6752], ["O", 0.5848, 0.276, 0.7781], ["O", 0.016, 0.2953, 0.7204], ["Hf", 0.4501, 0.3118, 0.8669], ["O", 0.593, 0.2891, 0.9005], ["O", 0.0935, 0.0849, 0.7278], ["O", 0.5695, 0.9272, 0.913], ["O", 0.7867, 0.056, 0.8866], ["O", 0.3396, 0.6921, 0.9588], ["O", 0.5101, 0.68, 0.8971], ["O", 0.8164, 0.6553, 0.9571], ["O", 0.0558, 0.8248, 0.7329], ["Hf", 0.9734, 0.928, 0.7589], ["O", 0.7754, 0.0662, 0.7235], ["O", 0.0367, 0.2928, 0.7928], ["O", 0.1521, 0.5129, 0.7544], ["O", 0.2978, 0.1648, 0.6733], ["O", 0.0031, 0.8016, 0.7912], ["Hf", 0.9427, 0.0989, 0.7013], ["O", 0.675, 0.8362, 0.9592], ["Hf", 0.4631, 0.1688, 0.9324], ["Hf", 0.9873, 0.8189, 0.9371], ["Hf", 0.0119, 0.3486, 0.9332], ["O", 0.0066, 0.001, 0.6704], ["O", 0.7481, 0.5634, 0.7264], ["Hf", 0.6293, 0.6621, 0.9293], ["O", 0.3066, 0.672, 0.6752], ["O", 0.3393, 0.2394, 0.9064], ["O", 0.2027, 0.7219, 0.7963], ["O", 0.93, 0.513, 0.7785], ["O", 0.8753, 0.3614, 0.9022], ["O", 0.4302, 0.7374, 0.8456], ["O", 0.0295, 0.1842, 0.8485], ["Hf", 0.3563, 0.3463, 0.6969], ["Hf", 0.945, 0.3485, 0.7579], ["O", 0.0188, 0.0017, 0.9608], ["Hf", 0.8874, 0.1012, 0.8095], ["Hf", 0.3746, 0.8397, 0.9308], ["O", 0.6667, 0.8085, 0.6706], ["O", 0.1548, 0.8291, 0.9579]]}, "structure_after_r2scan": {"lattice_angstrom": [[9.567, 5.524, 0.0], [-9.567, 5.524, 0.0], [0.0, 0.0, 44.546]], "sites_fractional": [["Ga", 0.0016, 0.4996, 0.6297], ["Ga", 0.1697, 0.8317, 0.6296], ["Ga", 0.9999, 0.9983, 0.6293], ["Ga", 0.1671, 0.3308, 0.631], ["Ga", 0.3338, 0.6688, 0.6317], ["Ga", 0.331, 0.1659, 0.632], ["Ga", 0.504, 0.501, 0.6316], ["Ga", 0.6667, 0.8299, 0.6314], ["Ga", 0.5049, 0.0017, 0.6279], ["Ga", 0.67, 0.3322, 0.6301], ["Ga", 0.8322, 0.6646, 0.6317], ["Ga", 0.8376, 0.1665, 0.6263], ["N", 0.1679, 0.6659, 0.6152], ["N", 0.3363, 0.003, 0.616], ["N", 0.1672, 0.1661, 0.6154], ["N", 0.3354, 0.5006, 0.6176], ["N", 0.5009, 0.8317, 0.6158], ["N", 0.5006, 0.3314, 0.6173], ["N", 0.6676, 0.6637, 0.6157], ["N", 0.8326, 0.9956, 0.6151], ["N", 0.6705, 0.1684, 0.6143], ["N", 0.8346, 0.5002, 0.6159], ["N", 0.0, 0.8303, 0.6165], ["N", 0.0053, 0.3354, 0.6149], ["Ga", 0.1671, 0.6666, 0.5717], ["Ga", 0.3336, 0.0011, 0.5719], ["Ga", 0.167, 0.167, 0.5718], ["Ga", 0.3337, 0.5004, 0.5728], ["Ga", 0.5001, 0.8324, 0.572], ["Ga", 0.4998, 0.333, 0.5726], ["Ga", 0.6669, 0.6661, 0.5721], ["Ga", 0.8328, 0.9983, 0.5715], ["Ga", 0.667, 0.1673, 0.5709], ["Ga", 0.8336, 0.5006, 0.572], ["Ga", 0.9995, 0.8323, 0.5722], ["Ga", 0.0018, 0.3345, 0.5714], ["N", 0.0, 0.5, 0.5572], ["N", 0.1667, 0.8333, 0.5572], ["N", 0.0, 0.0, 0.5572], ["N", 0.1667, 0.3333, 0.5572], ["N", 0.3333, 0.6667, 0.5572], ["N", 0.3333, 0.1667, 0.5572], ["N", 0.5, 0.5, 0.5572], ["N", 0.6667, 0.8333, 0.5572], ["N", 0.5, 0.0, 0.5572], ["N", 0.6667, 0.3333, 0.5572], ["N", 0.8333, 0.6667, 0.5572], ["N", 0.8333, 0.1667, 0.5572], ["Ga", 0.0, 0.5, 0.5132], ["Ga", 0.1667, 0.8333, 0.5132], ["Ga", 0.0, 0.0, 0.5132], ["Ga", 0.1667, 0.3333, 0.5132], ["Ga", 0.3333, 0.6667, 0.5132], ["Ga", 0.3333, 0.1667, 0.5132], ["Ga", 0.5, 0.5, 0.5132], ["Ga", 0.6667, 0.8333, 0.5132], ["Ga", 0.5, 0.0, 0.5132], ["Ga", 0.6667, 0.3333, 0.5132], ["Ga", 0.8333, 0.6667, 0.5132], ["Ga", 0.8333, 0.1667, 0.5132], ["N", 0.1667, 0.6667, 0.4989], ["N", 0.3333, 1.0, 0.4989], ["N", 0.1667, 0.1667, 0.4989], ["N", 0.3333, 0.5, 0.4989], ["N", 0.5, 0.8333, 0.4989], ["N", 0.5, 0.3333, 0.4989], ["N", 0.6667, 0.6667, 0.4989], ["N", 0.8333, 1.0, 0.4989], ["N", 0.6667, 0.1667, 0.4989], ["N", 0.8333, 0.5, 0.4989], ["N", 0.0, 0.8333, 0.4989], ["N", 1.0, 0.3333, 0.4989], ["Ga", 0.1667, 0.6667, 0.4549], ["Ga", 0.3333, 1.0, 0.4549], ["Ga", 0.1667, 0.1667, 0.4549], ["Ga", 0.3333, 0.5, 0.4549], ["Ga", 0.5, 0.8333, 0.4549], ["Ga", 0.5, 0.3333, 0.4549], ["Ga", 0.6667, 0.6667, 0.4549], ["Ga", 0.8333, 1.0, 0.4549], ["Ga", 0.6667, 0.1667, 0.4549], ["Ga", 0.8333, 0.5, 0.4549], ["Ga", 0.0, 0.8333, 0.4549], ["Ga", 1.0, 0.3333, 0.4549], ["N", 0.0, 0.5, 0.4406], ["N", 0.1667, 0.8333, 0.4406], ["N", 0.0, 0.0, 0.4406], ["N", 0.1667, 0.3333, 0.4406], ["N", 0.3333, 0.6667, 0.4406], ["N", 0.3333, 0.1667, 0.4406], ["N", 0.5, 0.5, 0.4406], ["N", 0.6667, 0.8333, 0.4406], ["N", 0.5, 0.0, 0.4406], ["N", 0.6667, 0.3333, 0.4406], ["N", 0.8333, 0.6667, 0.4406], ["N", 0.8333, 0.1667, 0.4406], ["Ga", 0.0, 0.5, 0.3966], ["Ga", 0.1667, 0.8333, 0.3966], ["Ga", 0.0, 0.0, 0.3966], ["Ga", 0.1667, 0.3333, 0.3966], ["Ga", 0.3333, 0.6667, 0.3966], ["Ga", 0.3333, 0.1667, 0.3966], ["Ga", 0.5, 0.5, 0.3966], ["Ga", 0.6667, 0.8333, 0.3966], ["Ga", 0.5, 0.0, 0.3966], ["Ga", 0.6667, 0.3333, 0.3966], ["Ga", 0.8333, 0.6667, 0.3966], ["Ga", 0.8333, 0.1667, 0.3966], ["N", 0.1667, 0.6667, 0.3823], ["N", 0.3333, 1.0, 0.3823], ["N", 0.1667, 0.1667, 0.3823], ["N", 0.3333, 0.5, 0.3823], ["N", 0.5, 0.8333, 0.3823], ["N", 0.5, 0.3333, 0.3823], ["N", 0.6667, 0.6667, 0.3823], ["N", 0.8333, 1.0, 0.3823], ["N", 0.6667, 0.1667, 0.3823], ["N", 0.8333, 0.5, 0.3823], ["N", 0.0, 0.8333, 0.3823], ["N", 1.0, 0.3333, 0.3823], ["H", 0.3333, 1.0, 0.3594], ["H", 0.1667, 0.1667, 0.3594], ["H", 0.3333, 0.5, 0.3594], ["H", 0.5, 0.8333, 0.3594], ["H", 0.6667, 0.6667, 0.3594], ["H", 0.6667, 0.1667, 0.3594], ["H", 0.8333, 0.5, 0.3594], ["H", 0.0, 0.8333, 0.3594], ["H", 1.0, 0.3333, 0.3594], ["Ga", 0.9967, 0.5013, 0.9981], ["Ga", 0.1638, 0.8329, 0.9994], ["Ga", 0.9995, 0.0018, 0.0005], ["Ga", 0.1688, 0.3361, 0.0003], ["Ga", 0.3314, 0.6695, 0.9992], ["Ga", 0.3326, 0.1651, 0.0031], ["Ga", 0.4986, 0.5013, 0.9996], ["Ga", 0.6658, 0.8342, 0.0003], ["Ga", 0.498, 0.9997, 0.9993], ["Ga", 0.6643, 0.3334, 0.9995], ["Ga", 0.8277, 0.6639, 0.9988], ["Ga", 0.8352, 0.1711, 0.9991], ["N", 0.162, 0.6653, 0.0139], ["N", 0.3317, 0.9973, 0.0149], ["N", 0.1659, 0.1681, 0.0148], ["N", 0.3332, 0.503, 0.014], ["N", 0.5003, 0.8354, 0.0141], ["N", 0.4998, 0.335, 0.0146], ["N", 0.6662, 0.668, 0.0143], ["N", 0.8328, 0.0033, 0.0139], ["N", 0.6667, 0.1676, 0.0134], ["N", 0.8306, 0.5003, 0.0134], ["N", 0.994, 0.8316, 0.0139], ["N", 0.001, 0.3366, 0.0136], ["Ga", 0.1658, 0.6662, 0.0577], ["Ga", 0.3331, 0.9987, 0.0585], ["Ga", 0.1662, 0.167, 0.0586], ["Ga", 0.3335, 0.5008, 0.0579], ["Ga", 0.5, 0.8337, 0.058], ["Ga", 0.5007, 0.3344, 0.0584], ["Ga", 0.6671, 0.667, 0.0581], ["Ga", 0.8332, 0.0006, 0.0579], ["Ga", 0.6667, 0.1666, 0.0577], ["Ga", 0.8334, 0.5005, 0.0577], ["Ga", 0.9989, 0.8326, 0.0579], ["Ga", 0.0002, 0.3341, 0.0578], ["N", 0.0, 0.5, 0.0727], ["N", 0.1667, 0.8333, 0.0727], ["N", 0.0, 0.0, 0.0727], ["N", 0.1667, 0.3333, 0.0727], ["N", 0.3333, 0.6667, 0.0727], ["N", 0.3333, 0.1667, 0.0727], ["N", 0.5, 0.5, 0.0727], ["N", 0.6667, 0.8333, 0.0727], ["N", 0.5, 0.0, 0.0727], ["N", 0.6667, 0.3333, 0.0727], ["N", 0.8333, 0.6667, 0.0727], ["N", 0.8333, 0.1667, 0.0727], ["Ga", 0.0, 0.5, 0.1166], ["Ga", 0.1667, 0.8333, 0.1166], ["Ga", 0.0, 0.0, 0.1166], ["Ga", 0.1667, 0.3333, 0.1166], ["Ga", 0.3333, 0.6667, 0.1166], ["Ga", 0.3333, 0.1667, 0.1166], ["Ga", 0.5, 0.5, 0.1166], ["Ga", 0.6667, 0.8333, 0.1166], ["Ga", 0.5, 0.0, 0.1166], ["Ga", 0.6667, 0.3333, 0.1166], ["Ga", 0.8333, 0.6667, 0.1166], ["Ga", 0.8333, 0.1667, 0.1166], ["N", 0.1667, 0.6667, 0.131], ["N", 0.3333, 1.0, 0.131], ["N", 0.1667, 0.1667, 0.131], ["N", 0.3333, 0.5, 0.131], ["N", 0.5, 0.8333, 0.131], ["N", 0.5, 0.3333, 0.131], ["N", 0.6667, 0.6667, 0.131], ["N", 0.8333, 1.0, 0.131], ["N", 0.6667, 0.1667, 0.131], ["N", 0.8333, 0.5, 0.131], ["N", 0.0, 0.8333, 0.131], ["N", 1.0, 0.3333, 0.131], ["Ga", 0.1667, 0.6667, 0.1749], ["Ga", 0.3333, 1.0, 0.1749], ["Ga", 0.1667, 0.1667, 0.1749], ["Ga", 0.3333, 0.5, 0.1749], ["Ga", 0.5, 0.8333, 0.1749], ["Ga", 0.5, 0.3333, 0.1749], ["Ga", 0.6667, 0.6667, 0.1749], ["Ga", 0.8333, 1.0, 0.1749], ["Ga", 0.6667, 0.1667, 0.1749], ["Ga", 0.8333, 0.5, 0.1749], ["Ga", 0.0, 0.8333, 0.1749], ["Ga", 1.0, 0.3333, 0.1749], ["N", 0.0, 0.5, 0.1893], ["N", 0.1667, 0.8333, 0.1893], ["N", 0.0, 0.0, 0.1893], ["N", 0.1667, 0.3333, 0.1893], ["N", 0.3333, 0.6667, 0.1893], ["N", 0.3333, 0.1667, 0.1893], ["N", 0.5, 0.5, 0.1893], ["N", 0.6667, 0.8333, 0.1893], ["N", 0.5, 0.0, 0.1893], ["N", 0.6667, 0.3333, 0.1893], ["N", 0.8333, 0.6667, 0.1893], ["N", 0.8333, 0.1667, 0.1893], ["Ga", 0.0, 0.5, 0.2332], ["Ga", 0.1667, 0.8333, 0.2332], ["Ga", 0.0, 0.0, 0.2332], ["Ga", 0.1667, 0.3333, 0.2332], ["Ga", 0.3333, 0.6667, 0.2332], ["Ga", 0.3333, 0.1667, 0.2332], ["Ga", 0.5, 0.5, 0.2332], ["Ga", 0.6667, 0.8333, 0.2332], ["Ga", 0.5, 0.0, 0.2332], ["Ga", 0.6667, 0.3333, 0.2332], ["Ga", 0.8333, 0.6667, 0.2332], ["Ga", 0.8333, 0.1667, 0.2332], ["N", 0.1667, 0.6667, 0.2476], ["N", 0.3333, 1.0, 0.2476], ["N", 0.1667, 0.1667, 0.2476], ["N", 0.3333, 0.5, 0.2476], ["N", 0.5, 0.8333, 0.2476], ["N", 0.5, 0.3333, 0.2476], ["N", 0.6667, 0.6667, 0.2476], ["N", 0.8333, 1.0, 0.2476], ["N", 0.6667, 0.1667, 0.2476], ["N", 0.8333, 0.5, 0.2476], ["N", 0.0, 0.8333, 0.2476], ["N", 1.0, 0.3333, 0.2476], ["H", 0.3333, 1.0, 0.2705], ["H", 0.1667, 0.1667, 0.2705], ["H", 0.3333, 0.5, 0.2705], ["H", 0.5, 0.8333, 0.2705], ["H", 0.6667, 0.6667, 0.2705], ["H", 0.6667, 0.1667, 0.2705], ["H", 0.8333, 0.5, 0.2705], ["H", 0.0, 0.8333, 0.2705], ["H", 1.0, 0.3333, 0.2705], ["O", 0.9671, 0.4742, 0.9565], ["O", 0.3539, 0.9819, 0.9084], ["Hf", 0.7988, 0.0112, 0.9299], ["Hf", 0.8292, 0.4903, 0.6993], ["O", 0.7868, 0.3174, 0.7253], ["O", 0.9603, 0.5662, 0.8478], ["Hf", 0.888, 0.6224, 0.8119], ["O", 0.8244, 0.8329, 0.7275], ["Hf", 0.4424, 0.1314, 0.7521], ["Hf", 0.1549, 0.5291, 0.7024], ["Hf", 0.649, 0.9412, 0.8647], ["O", 0.6588, 0.531, 0.9007], ["Hf", 0.417, 0.8653, 0.8137], ["O", 0.8142, 0.9563, 0.8415], ["O", 0.2717, 0.7357, 0.8905], ["O", 0.0563, 0.0582, 0.796], ["O", 0.0089, 0.718, 0.9027], ["O", 0.1181, 0.9978, 0.9063], ["O", 0.405, 0.4623, 0.858], ["O", 0.6525, 0.3256, 0.9576], ["O", 0.6159, 0.331, 0.8413], ["Hf", 0.3346, 0.5921, 0.8738], ["O", 0.855, 0.179, 0.9568], ["O", 0.5235, 0.0373, 0.7856], ["Hf", 0.1532, 0.9711, 0.6969], ["Hf", 0.9783, 0.0378, 0.8736], ["Hf", 0.1971, 0.0222, 0.8166], ["O", 0.8273, 0.8571, 0.9099], ["O", 0.8178, 0.9659, 0.776], ["O", 0.5604, 0.0609, 0.7287], ["O", 0.3113, 0.4964, 0.7173], ["O", 0.8525, 0.1685, 0.6674], ["O", 0.5891, 0.0442, 0.8397], ["Hf", 0.5742, 0.4724, 0.7648], ["Hf", 0.1915, 0.1755, 0.9334], ["Hf", 0.3978, 0.8719, 0.6998], ["O", 0.5162, 0.8163, 0.7262], ["O", 0.3884, 0.4703, 0.7857], ["O", 0.1529, 0.4513, 0.8964], ["Hf", 0.682, 0.6884, 0.7027], ["O", 0.0595, 0.9229, 0.8526], ["Hf", 0.7022, 0.1625, 0.6953], ["O", 0.0261, 0.1731, 0.9131], ["O", 0.1691, 0.329, 0.958], ["O", 0.793, 0.1848, 0.7798], ["O", 0.2766, 0.0273, 0.7766], ["O", 0.5331, 0.0134, 0.6692], ["O", 0.8134, 0.6423, 0.6737], ["Zr", 0.9955, 0.4159, 0.8592], ["O", 0.8523, 0.2677, 0.8329], ["O", 0.3313, 0.0078, 0.7161], ["O", 0.1931, 0.4969, 0.8385], ["Hf", 0.2481, 0.3599, 0.8183], ["O", 0.1916, 0.8507, 0.6705], ["O", 0.2548, 0.7233, 0.7267], ["O", 0.3316, 0.1633, 0.9615], ["O", 0.0013, 0.5004, 0.6711], ["O", 0.1648, 0.323, 0.6735], ["Zr", 0.7805, 0.452, 0.9239], ["O", 0.7053, 0.5784, 0.7984], ["Hf", 0.1069, 0.7002, 0.7587], ["O", 0.4259, 0.2994, 0.7348], ["O", 0.5151, 0.5211, 0.9592], ["O", 0.5495, 0.6117, 0.7402], ["O", 0.9985, 0.5501, 0.7262], ["Hf", 0.1835, 0.8636, 0.8808], ["Hf", 0.6618, 0.2185, 0.8125], ["O", 0.4899, 0.0089, 0.9576], ["O", 0.6952, 0.324, 0.6715], ["O", 0.2868, 0.9167, 0.8397], ["O", 0.3112, 0.2185, 0.8295], ["Hf", 0.651, 0.969, 0.7565], ["Zr", 0.3836, 0.6344, 0.7553], ["O", 0.5199, 0.7997, 0.7844], ["O", 0.5056, 0.4903, 0.6741], ["O", 0.5891, 0.2966, 0.7784], ["O", 0.031, 0.3233, 0.7202], ["Hf", 0.513, 0.3662, 0.873], ["O", 0.6167, 0.2838, 0.9019], ["O", 0.0879, 0.0854, 0.7272], ["O", 0.5997, 0.938, 0.9103], ["O", 0.8195, 0.0846, 0.8872], ["O", 0.3307, 0.6964, 0.9593], ["O", 0.4732, 0.669, 0.9086], ["O", 0.8141, 0.6521, 0.9546], ["O", 0.0661, 0.832, 0.7321], ["Hf", 0.9745, 0.9269, 0.7577], ["O", 0.7948, 0.0678, 0.7203], ["O", 0.0686, 0.3024, 0.7906], ["O", 0.1628, 0.5261, 0.7592], ["O", 0.3049, 0.1716, 0.6739], ["O", 0.0135, 0.7953, 0.7895], ["Hf", 0.9779, 0.1432, 0.6981], ["O", 0.6785, 0.8374, 0.9584], ["Hf", 0.4744, 0.1597, 0.9322], ["Hf", 0.9876, 0.8257, 0.9351], ["Hf", 0.0275, 0.3584, 0.9317], ["O", 0.0108, 0.0059, 0.6709], ["O", 0.714, 0.5289, 0.7282], ["Hf", 0.6267, 0.6605, 0.9304], ["O", 0.3158, 0.6838, 0.6729], ["O", 0.365, 0.249, 0.906], ["O", 0.2556, 0.7517, 0.7892], ["O", 0.9352, 0.5205, 0.783], ["O", 0.8931, 0.3811, 0.9016], ["O", 0.4677, 0.7686, 0.8482], ["O", 0.0615, 0.2035, 0.8467], ["Hf", 0.3497, 0.3526, 0.6981], ["Hf", 0.9611, 0.367, 0.7583], ["O", 0.0071, 0.0097, 0.9585], ["Hf", 0.9143, 0.1218, 0.8078], ["Hf", 0.402, 0.8286, 0.9267], ["O", 0.6626, 0.8019, 0.6713], ["O", 0.1381, 0.8336, 0.9594]]}, "definitions": "The barrier for holes is the channel's valence edge less the insulator's, and that for electrons is the insulator's conduction edge less the channel's. By our own rule, the glass's valence edge passes over one filled level for every 20 anions, which in oxides usually puts it 0.2 to 0.7 eV under the highest, and with nitrogen can put it further. Its conduction edge passes over up to as many empty levels that are spread over fewer than ten atoms.", "run_times": ["r²SCAN and HSE06 on the channel's crystal (4 atoms): 11 s on 16 vCPUs (Intel Xeon).", "melt, quench and vibrations of the glass with PET-MAD, 6 runs (99 atoms): 1,699 to 2,197 s each on 4 vCPUs (AMD EPYC).", "r²SCAN relaxation of the glass in the DFT code, 6 runs (99 atoms): 256 to 1,039 s each on 16 vCPUs (AMD EPYC, Intel Xeon).", "levels of the glass in the DFT code, once with HSE06 and twice with dielectric-dependent PBE0, 6 runs (99 atoms): 452 to 1,726 s each on 16 vCPUs (AMD EPYC, Intel Xeon).", "melt and quench of the insulator on the channel with PET-MAD, 10 runs (282 atoms): 1,193 to 2,092 s each on 16 vCPUs (AMD EPYC).", "r²SCAN relaxation of the stack in the DFT code, 10 runs (372 atoms): 417 to 1,278 s each on 16 vCPUs (AMD EPYC, Intel Xeon)."]}